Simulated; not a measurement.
{"formula": "ZnS", "space_group": "R3m", "property": "effective masses", "method": {"name": "r²SCAN without spin–orbit coupling or phonons, as the bare bands' conductivity masses, averaged over each edge's carriers at 300 K", "program": "The DFT code and BoltzTraP2 26.3.1", "known_error": "In our tests against HSE06 with spin–orbit coupling, r²SCAN's mean masses were 8% off for the electrons of 12 semiconductors and 13% off for the holes of nine, which were mostly too light."}, "notes": ["A carrier's mass is the harmonic mean over directions.", "The distance to the next band is the least at one k-point, among the states within 0.1 eV of the edge.", "Spin–orbit coupling splits a degenerate valence top, and can make the holes' density-of-states mass lighter.", "The remaining notes are on the crystal's structure and ground state.", "A crystal with this formula and space group has been made, but this one began from another, predicted structure, and needn't have the same arrangement of atoms.", "The gap in r²SCAN is typically 20 to 30% too narrow, by our tests."], "structure": {"cell": {"a": 3.808, "c": 28.07}, "sites": [["Zn", "3a", 0, 0, 0], ["Zn", "3a", 0, 0, 0.2223], ["Zn", "3a", 0, 0, 0.4446], ["S", "3a", 0, 0, 0.0833], ["S", "3a", 0, 0, 0.3054], ["S", "3a", 0, 0, 0.5278]], "relaxed_in": "r²SCAN", "starting_structure": "a calculated one from the Materials Project"}, "values": {"electron_mass_mₑ": 0.21, "electron_masses_by_direction_mₑ": {"in the ab plane": 0.21, "along c": 0.19}, "electron_density_of_states_mass_mₑ": 0.2, "effective_density_of_conduction_states_at_300_K_per_cm3": 2.3e+18, "conduction_bottom_at": "Γ", "distance_to_the_next_conduction_band_eV": 1.01, "hole_mass_mₑ": 1.0, "hole_masses_by_direction_mₑ": {"in the ab plane": 0.92, "along c": 1.4}, "hole_density_of_states_mass_mₑ": 1.8, "effective_density_of_valence_states_at_300_K_per_cm3": 5.8e+19, "valence_top_at": "Γ", "distance_to_the_next_valence_band_eV": 0.0}, "measured": ["Measured on ZnS (phase not stated): electron mass 0.28 m_e (at Γ).", "Measured on ZnS (wurtzite, P63mc): electron mass 0.28 m_e (in the basal plane).", "Measured on ZnS (wurtzite, P63mc): electron mass 0.28 m_e (along c).", "Measured on ZnS (phase not stated): electron mass 0.28 m_e (300 K).", "Measured on ZnS (phase not stated): hole mass 0.58 m_e.", "Measured on ZnS (α, P63mc): hole mass 0.5 m_e (in the basal plane).", "Measured on ZnS (wurtzite, P63mc): hole mass 1.4 m_e (along c, A valence band).", "Measured on ZnS (phase not stated): hole mass 0.58 m_e (300 K, zincblende and wurtzite not distinguished).", "Measured on ZnS (wurtzite, P63mc): hole mass 1.4 m_e (along c, top valence band (Γ9), approximate).", "Measured on ZnS (hexagonal): hole mass 0.49 m_e (in the basal plane, heavy hole).", "Measured on ZnS (wurtzite, P63mc): hole mass 1.4 m_e (along c)."], "ground_state": {"method": "r²SCAN", "program": "dft", "energy_above_hull_meV_per_atom": 0, "magnetic_order": "none"}, "notes_on_the_results": {"notes": ["Two bands meet at the valence top, to within 5 meV."]}, "run_times": {"this_property": ["r²SCAN single point with band energies, 6 runs (6 atoms, 100 k-points): from 8 s (bands at 91 k-points) to 37 s (bands at 320 k-points) on 4 vCPUs (Intel Xeon), summing to 2.4 min.", "BoltzTraP2, band interpolation and Boltzmann transport (6 atoms, 5 bands, 406 irreducible k-points): 25 s on 4 vCPUs (Intel Xeon).", "Together these used 11 vCPU-minutes."]}}